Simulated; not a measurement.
{"formula": "BaSnP2", "space_group": "I-42d", "property": "spin–orbit splittings at the band edges", "method": {"name": "r²SCAN with spin–orbit coupling", "program": "dft", "known_error": "In our tests on 11 semiconductors with no atom heavier than tellurium, r²SCAN's split-off energies were typically 5% under the measured ones (in Carrier and Wei, arXiv:cond-mat/0403409), while its gaps are usually too narrow, and its spin splittings have had only one test against measurement (Sakano et al., arXiv:1205.3005)."}, "notes": ["The bands, and so the gap, were made self-consistent with spin–orbit coupling, with no atom moved.", "Coordinates of k are in the reciprocal axes of the conventional cell."], "caution": "The crystal's structure or ground state is in some doubt; see the notes after the results.", "structure": {"cell": {"a": 7.451, "c": 8.282}, "sites": [["Ba", "4a", 0, 0, 0], ["Sn", "4b", 0, 0, 0.5], ["P", "8d", 0.3235, 0.25, 0.125]], "relaxed_in": "r²SCAN+rVV10", "starting_structure": "a calculated one from the Alexandria database"}, "values": {"r²SCAN_gap_without_the_coupling_eV": 1.1, "r²SCAN_gap_with_the_coupling_eV": 1.1, "valence_top_at": "Γ", "conduction_bottom_at": "near k = (0.62, 0, 0)", "valence_spin_splitting_meV": 0, "valence_spin_splitting_coefficient_α_eV_Å": "under 0.05", "conduction_spin_splitting_meV": 3}, "ground_state": {"method": "r²SCAN+rVV10", "program": "dft", "energy_above_hull_meV_per_atom": 66, "magnetic_order": "none"}, "notes_on_the_results": {"notes": ["Without the coupling, neither edge is a threefold level that lies clear of the other bands, so no split-off energy is given.", "Spins at the valence edge: the band's two branches lie within 1 meV of each other. Near Γ they have no splitting that is linear in k, or one with a coefficient under 0.05 eV Å. The fit gives about 0.026, which is too small to be resolved here.", "Spins at the conduction edge: the band's two branches lie 3.1 meV apart. The edge is a valley away from the k-points at which time reversal makes them meet, so it has no linear coefficient.", "The remaining notes are on the crystal's structure and ground state.", "At its size, the gap in r²SCAN+rVV10 is typically 20 to 40% too narrow, by our tests, and can be under half the real one."]}, "run_times": {"this_property": ["r²SCAN single point, 2 runs (8 atoms): 4 s (45 k-points) and 8 s (192 k-points) on 4 vCPUs (AMD EPYC).", "r²SCAN single point with band energies, 2 runs (8 atoms, 45 k-points): 6 s (bands at 10 k-points) and 13 s (bands at 35 k-points) on 4 vCPUs (AMD EPYC).", "r²SCAN+SOC single point with band energies (8 atoms, 45 k-points, with a search for the band edges over many further k-points): 22 s on 16 vCPUs (AMD EPYC).", "Together these used 7.9 vCPU-minutes."]}}